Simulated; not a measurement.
{"formula": "WSe2", "space_group": "P-6m2", "property": "dielectric response", "method": {"name": "r²SCAN perturbation theory for the field, and r²SCAN+rVV10 finite displacements for the vibrations, at 0 K", "program": "dft", "known_error": "In our tests against measurements, in r²SCAN, electronic permittivities over 5, in transition metals' compounds, were typically 16% too high (12 crystals), and static ones under 20 in those compounds were 13% off (10, mostly measured at room temperature)."}, "notes": ["In our tests on crystals that have gaps under 1.5 eV and no Pb or Bi, the electronic permittivity was up to 40% off.", "The indices and the reflectance, at normal incidence, hold well below the gap and above the vibrations, and the polarisability is by Clausius and Mossotti's relation. A single permittivity is a mean over directions, and the single index and the reflectance follow from the mean electronic permittivity. The principal indices are listed lowest first, and the birefringence is their spread.", "Tensors have x along a and y in the plane of a and b, and a Born tensor is that of the atom at its site's listed position, with a row for each direction of the field. An element's sites are numbered in the structure's order.", "The listed frequencies are harmonic, at Γ and transverse, with each degenerate set given once. Stability away from Γ wasn't calculated.", "The values leave out spin–orbit coupling.", "The remaining notes are on the crystal's structure and ground state.", "The gap in r²SCAN+rVV10 is typically 20 to 30% too narrow, by our tests."], "caution": "Some of these results are doubtful; see the notes after them.", "structure": {"cell": {"a": 3.299, "c": 20.329}, "sites": [["W", "1a", 0, 0, 0], ["W", "2h", "1/3", "2/3", 0.3234], ["Se", "2g", 0, 0, 0.2415], ["Se", "2g", 0, 0, 0.4053], ["Se", "2h", "1/3", "2/3", 0.0819]], "relaxed_in": "r²SCAN+rVV10", "starting_structure": "a calculated one from the Alexandria database"}, "values": {"static_permittivity": 11.3, "electronic_permittivity": 11.2, "ionic_permittivity": 0.12, "refractive_index": 3.34, "principal_refractive_indices": [2.346, 3.738, 3.738], "birefringence": 1.393, "reflectance_below_the_gap": 0.291, "electronic_polarisability_Å3_per_formula_unit": 11.8, "static_permittivity_tensor": [[14.1, 0, 0], [0, 14.1, 0], [0, 0, 5.52]], "electronic_permittivity_tensor": [[14.0, 0, 0], [0, 14.0, 0], [0, 0, 5.5]], "born_charges_e": [{"site": "W1", "mean": -0.89, "tensor": [[-1.08, 0, 0], [0, -1.08, 0], [0, 0, -0.51]]}, {"site": "W2", "mean": -0.87, "tensor": [[-1.06, 0, 0], [0, -1.06, 0], [0, 0, -0.48]]}, {"site": "Se1", "mean": 0.44, "tensor": [[0.53, 0, 0], [0, 0.53, 0], [0, 0, 0.24]]}, {"site": "Se2", "mean": 0.43, "tensor": [[0.53, 0, 0], [0, 0.53, 0], [0, 0, 0.23]]}, {"site": "Se3", "mean": 0.44, "tensor": [[0.54, 0, 0], [0, 0.54, 0], [0, 0, 0.26]]}], "infrared_active_frequencies_cm-1": [175, 248, 248, 252, 308, 310], "permittivity_that_each_adds": [0.0, 0.03, 0.08, 0.0, 0.01, 0.0], "other_optical_frequencies_cm-1": [4, 19, 29, 32, 174, 176, 248, 252, 254, 310], "highest_polar_longitudinal_frequency_cm-1": 310}, "measured": ["Measured on WSe2 (P63/mmc): highest zone-centre phonon 310 cm⁻¹ (resonant Raman scattering).", "Measured on WSe2 (P63/mmc): refractive index 4.5.", "Measured on WSe2 (layered, uniaxial, P63/mmc): size of the birefringence 1.34 (at 1550 nm, optically negative, spectroscopic ellipsometry).", "Measured on WSe2 (P63/mmc): static permittivity 16 (in the basal plane).", "Measured on WSe2 (P63/mmc): static permittivity 9 (along c)."], "ground_state": {"method": "r²SCAN+rVV10", "program": "dft", "energy_above_hull_meV_per_atom": 9, "magnetic_order": "none"}, "notes_on_the_results": {"notes": ["Of the 0.12 that the ions add to the mean permittivity, 0.08 comes from the vibration at 248 cm⁻¹ (kinetic energy 54% Se and 46% W) and 0.03 from that at 248 cm⁻¹ (54% Se and 46% W). The polar vibrations' mean frequency, weighted by what each adds and taken over inverse squares, is 251 cm⁻¹.", "The lowest optical vibration's kinetic energy is 54% W and 46% Se, and the highest one's 55% Se and 45% W.", "The lowest frequency is too near zero to tell whether the crystal would distort, since for such a vibration a real one under 20 cm⁻¹ can't be told from an imaginary one.", "In this method a strain lowers the structure's energy, so it is mechanically unstable, and these values are for it undistorted.", "The remaining notes are on the crystal's structure and ground state.", "The crystal lies 9 meV per atom above another structure of this formula, a measured one (COD 9012193) in space group P6_3/mmc."]}, "run_times": {"this_property": ["r²SCAN+rVV10 finite-difference Γ-point phonons with their ground state (9 atoms, 128 k-points): 44 s on 16 vCPUs (AMD EPYC).", "r²SCAN DFPT permittivity and Born charges with their ground state (9 atoms, 128 k-points, 242-point k-mesh for the density and further k-points of its own for the field's response): 48 s on 16 vCPUs (AMD EPYC).", "Together these used 25 vCPU-minutes."]}}